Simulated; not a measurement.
{"formula": "SrLaPt2As2", "space_group": "P-3m1", "property": "relaxed structure and formation energy", "method": {"name": "r²SCAN", "program": "our DFT code", "known_error": "On compounds other than oxides and halides in our tests, it missed measured formation enthalpies by 0.06 eV per atom and volumes by 1.6% on average. Its competing phases and elements may have used any of our builds. Put on one zero, their energies agreed within 0.13 meV per atom in nine of ten, but about one magnetic run in fifty ended in another state."}, "notes": ["A learned potential took the relaxation's first steps, and DFT finished it. No distortion of lower symmetry was looked for, except any that an order of spins or orbitals brings, so the crystal may be unstable against one.", "The values with spin–orbit coupling rest on a further run, with no atom moved. All the others leave it out. In our tests on six compounds, our DFT code and VASP differed by 0.01 eV per atom on average in the coupling's effect on the formation energy.", "The hull is built from a list of measured and predicted phases of these elements, in the same method. Most of those were relaxed by a learned potential and then loosely by DFT, which in a few left the potential's cell as it was.", "In our tests the cohesive energies of 22 transition metals missed by 0.4 eV per atom on average, and a compound carries its elements' errors in proportion.", "The states at the Fermi level are averaged over about 0.1 eV.", "Our list of phases has no other structure of this formula, so none was compared."], "values": {"formation_energy_eV_per_atom": -1.328, "energy_above_hull_meV_per_atom": 0, "cohesive_energy_eV_per_atom": 5.13, "band_gap_eV": 0.0, "states_at_fermi_level_per_eV_per_atom": 0.2, "unenhanced_sommerfeld_coefficient_mJ_per_K2_per_mol_of_atoms": 0.48, "density_g_per_cm3": 9.17, "volume_Å3_per_atom": 23.15, "magnetic_order": "none", "formation_energy_with_spin_orbit_eV_per_atom": -1.31, "band_gap_with_spin_orbit_eV": 0.0, "states_at_fermi_level_with_spin_orbit_per_eV_per_atom": 0.24, "dimensions_of_bonding": 3, "is_polar": false, "nearest_neighbours_Å": {"Pt–As": 2.49, "La–Pt": 3.24, "Sr–As": 3.33}, "neighbours": {"Sr": "6 As at 3.33 Å and 6 Pt at 3.34 Å [SrAs₆ octahedron, angles 81 to 99°]", "La": "6 Pt at 3.24 Å and 6 As at 3.25 Å [LaAs₆ octahedron, angles 83 to 97°]", "Pt": "3 As at 2.49 Å and 3 La at 3.24 Å [PtAs₃ trigonal plane]", "As": "3 Pt at 2.49 Å, 3 La at 3.25 Å and 3 Sr at 3.33 Å"}, "lowest_mixture_of_other_formulas": [{"formula": "LaPtAs", "space_group": "P6_3/mmc", "share_of_atoms": 0.5, "formation_energy_eV_per_atom": -1.473, "structure_is_by_analogy": true}, {"formula": "SrPtAs", "space_group": "I4_1md", "share_of_atoms": 0.5, "formation_energy_eV_per_atom": -1.164, "structure_is_from": "Alexandria"}], "energy_above_that_mixture_meV_per_atom": -10}, "structure": {"cell": {"a": 4.32, "c": 8.593}, "sites": [["Sr", "1a", 0, 0, 0], ["La", "1b", 0, 0, 0.5], ["Pt", "2d", "1/3", "2/3", 0.2592], ["As", "2d", "1/3", "2/3", 0.7429]], "relaxed_in": "r²SCAN", "before_relaxation": {"source": "a calculated one from the Alexandria database", "space_group": "P-3m1", "cell": {"a": 4.349, "c": 8.612}, "sites": [["Sr", "1a", 0, 0, 0], ["La", "1b", 0, 0, 0.5], ["Pt", "2d", "1/3", "2/3", 0.2571], ["As", "2d", "1/3", "2/3", 0.7375]]}}, "notes_on_the_results": {"notes": ["Through its 6 As, Sr shares faces with 2 La, edges with 6 Sr and 6 Pt, and corners with 12 La and 6 Pt. Through its 6 As, La shares faces with 2 Sr, edges with 6 La and 6 Pt, and corners with 12 Sr and 6 Pt. Through its 3 As, Pt shares edges with 3 Sr and 3 La, and corners with 3 Sr, 3 La and 6 Pt (Pt–As–Pt 120°).", "The formation energy is relative to fcc Sr (ferromagnetic in r²SCAN, unlike the real metal; the moments lower that metal by about 8 meV per Sr atom), double hcp La, fcc Pt and black As (not its usual form).", "No lower state came from starting with parallel spins."]}, "run_times": {"relaxation_and_ground_state": ["The learned potential PET-MAD, first guess at the structure, which DFT may not use (6 atoms): 12 s on 4 vCPUs (AMD EPYC).", "Our DFT code, r²SCAN single point, 5 runs (6 atoms): from 6 s (243 k-points, light settings) to 16 s (882 k-points) on 4 vCPUs (AMD EPYC), summing to 52 s.", "Our DFT code, r²SCAN relaxation (6 atoms, 375 k-points, 5 steps): 20 s on 4 vCPUs (AMD EPYC).", "Our DFT code, r²SCAN single point with band energies (6 atoms, 405 k-points, bands at 208 k-points): 18 s on 4 vCPUs (AMD EPYC).", "Our DFT code, r²SCAN single point with density of states (6 atoms, 196 k-points, 1,568-point k-mesh for the density of states): 13 s on 4 vCPUs (AMD EPYC).", "Our DFT code, r²SCAN+SOC single point with density of states (6 atoms, 196 k-points, 1,568-point k-mesh for the density of states): 17 s on 16 vCPUs (AMD EPYC).", "Together these used 12 vCPU-minutes."]}}